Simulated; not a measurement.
{"formula": "Hg4BeSe5", "space_group": "I-4", "property": "point defect", "of": {"defect": "F on Se's site", "site": ["Se", "8g", 0.0843, 0.8201, 0.789]}, "method": {"name": "r²SCAN+rVV10 supercell at one k-point, searched from several starting structures in PBEsol, corrected for its size, and set against HSE06's band edges", "program": "VASP 6.6.1, with our DFT code for the band edges and the permittivity, and pydefect 0.10.1 for the correction"}, "notes": ["Charges from +1 to −3 were calculated, in a supercell of 50 atoms whose images lie 11.1 Å apart. There, at one mean-value k-point, away from Γ, VASP relaxed 22 defect structures with PBEsol, and then, with r²SCAN+rVV10, the best at each charge that the defect held. A relaxation stops, often at its first step in the second functional, once it is predicted to gain under 4 meV more in the first or 8 meV in the second, and that gain is counted. One that runs out of steps may have up to 50 meV left. The size correction (after Kumagai and Oba) uses a static permittivity of 18.8 to 20.0 by axis, from our DFT code's perturbation theory with r²SCAN. That functional gives this crystal a direct gap of only 0.16 eV, so the permittivity is a rough one, from a coarse k-mesh that avoids the points of high symmetry. Of two sites it is on the one that is lowest at a charge of +1, by 1.22 eV in PBEsol. Its other charges were started only there, and on another site its levels may differ.", "F₂ is taken as no richer than at 1000 K and 1 bar, and all else is at 0 K.", "The remaining notes are on the crystal's structure and ground state.", "With spin–orbit coupling a gap in r²SCAN+rVV10 is usually too narrow, so it needn't be nearer the real one than the gap without."], "caution": "Some of these results are doubtful; see the notes after them.", "values": {"host_band_gap_eV": 0.62, "stable_charges": [1, 0], "transition_levels": [{"charges": "+1/0", "above_valence_band_eV": 0.62, "below_conduction_band_eV": 0.0, "kind": "shallow donor"}], "formation_energy_with_fermi_level_at_valence_band_top_eV": {"+1": 0.8, "0": 1.41, "-1": 2.46}, "formation_energy_with_fermi_level_in_mid_gap_eV": 1.1, "growth_for_these_energies": {"favours_the_defect": "most", "chemical_potentials_from_elements_at_0_K_eV": {"F": -4.6, "Se": -0.51}, "in_equilibrium_with": ["the phases into which the crystal would decompose, in its place", "elemental Hg", "solid BeSe from the Materials Project", "solid HgSe from the Materials Project", "solid BeF₂ from the Materials Project"]}}, "structure": {"cell": {"a": 9.336, "c": 5.957}, "sites": [["Hg", "8g", 0.1011, 0.2874, 0.4983], ["Be", "2a", 0, 0, 0], ["Se", "2c", 0, 0.5, 0.25], ["Se", "8g", 0.0843, 0.8201, 0.789]], "relaxed_in": "r²SCAN+rVV10", "starting_structure": "a calculated one, made by putting other elements into a structure from the Materials Project or the Crystallography Open Database and relaxing it with the learned potential PET-OMat"}, "ground_state": {"method": "r²SCAN+rVV10", "program": "our DFT code", "energy_above_hull_meV_per_atom": 35, "magnetic_order": "none"}, "notes_on_the_results": {"notes": ["Aligned by the mean electrostatic potential, HSE06's valence-band top lies 0.24 eV below r²SCAN+rVV10's, and its conduction-band bottom 0.25 eV above r²SCAN+rVV10's, whose gap is 0.12 eV with the supercell's settings. Spin–orbit coupling is left out, and may narrow that gap by up to a few tenths of an eV. Unless it is said below, a deep level stays put while those edges move, so its depth changes by that edge's shift.", "The level (+1/0) is shallow: no deeper state of its electron was found by a search that began in PBEsol, and a hydrogen-like model with a calculated band mass of 0.061 free-electron masses binds it by under 0.01 eV. No negative state was found to be stable in the gap (though the crossing (+1/−1) lies only 0.21 eV inside the conduction band).", "At a charge of +1, it has 1 Be at 1.44 Å, where Se had 1 Be at 2.24 Å and 3 Hg at 2.65 to 2.69 Å (of which 3 Hg are now 3.35 to 3.59 Å away), and lies 0.6 Å off the site.", "At a charge of −1 it or the atoms near it can rearrange, but the best such structure that was found misses being stable by 0.43 eV where it comes nearest: it has 1 Be at 1.46 Å and 2 Hg at 2.80 Å, where Se had 1 Be at 2.24 Å and 3 Hg at 2.65 to 2.69 Å (of which 1 Hg is now 2.97 Å away), and lies 1.0 Å off the site, and one Hg atom has moved 1.2 Å towards the defect's site.", "These energies put the crystal 35 meV per atom above its competing phases of other formulas, so it is taken as level with them, which narrows the chemical potentials' range or fixes them.", "These numbers aren't settled, and are only for information. With the Fermi level at the valence-band top, the formation energy came out at 6.09 eV at a charge of −3.", "With the Fermi level at the valence-band top, the formation energy is 4.23 eV at a charge of −2. By these runs that charge is never stable, and in a larger cell the defect may not keep it.", "With so narrow a gap in r²SCAN the bands are far from parabolic, so the band mass is rough, and so is a shallow level's depth. Only the nearest neighbours are listed, so longer bonds may be left out.", "The remaining notes are on the crystal's structure and ground state.", "In r²SCAN+rVV10, a gap as narrow as this crystal's is often half the real one, or less."], "on_the_method": {"known_error": "Twenty donors' levels were 0.15 eV from measured ones on average, but the seven deeper than 0.1 eV were 0.4 off and the worst 1.4; formation energies were 0.5 eV off for Schottky and Frenkel pairs, nearly all in halides, and a like calculation of neutral oxygen vacancies was 0.8 eV off."}}, "run_times": {"this_property": ["Our DFT code, r²SCAN single point, 2 runs (10 atoms): 8 s (32 k-points) and 15 s (160 k-points) on 4 vCPUs (AMD EPYC).", "Our DFT code, r²SCAN single point with band energies (10 atoms, 96 k-points, bands at 91 k-points): 10 s on 16 vCPUs (AMD EPYC).", "Our DFT code, r²SCAN single point with band energies, 2 runs (10 atoms, 96 k-points, bands at 3 k-points): 10 s each on 4 vCPUs (AMD EPYC).", "Our DFT code, HSE06 single point (10 atoms, 81 k-points): 86 s on 16 vCPUs (Intel Xeon).", "Our DFT code, HSE06 single point with band energies (10 atoms, 81 k-points, bands at 3 k-points): 81 s on 16 vCPUs (AMD EPYC).", "Our DFT code, r²SCAN single point with band energies (10 atoms, 81 k-points, bands at 4 k-points): 15 s on 4 vCPUs (Intel Xeon 6975P-C).", "Our DFT code, r²SCAN DFPT permittivity and Born charges with their ground state (10 atoms, 45 k-points): 12 min on 4 vCPUs (Intel Xeon 6975P-C).", "Our DFT code, r²SCAN DFPT Γ-point phonons with their ground state (10 atoms, 45 k-points): 93 min on 4 vCPUs (AMD EPYC).", "pydefect, finite-size charge corrections, 24 runs: 2 to 3 s each on 4 vCPUs, summing to 52 s.", "Its runs, timed or not, include those on the perfect crystal, and any on an element, but not those behind its hull of competing phases."]}}